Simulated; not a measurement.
{"film": "CoAl", "face": "CoAl(110)", "precursor": "Co(Me-amd)2", "co_reactants": ["Al(N(CH3)2)3", "H2"], "abbreviations": {"HMe-amd": "N,N'-dimethylacetamidine, C4H10N2", "Me-amd": "N,N'-dimethylacetamidinate, C4H9N2"}, "about": "A calculated cycle of thermal atomic layer deposition (ALD), in growth on one face of the film itself, so it says nothing of nucleation on another material. Its values are calculated, and use a measurement only where they say so. The precursor and the process may never have been tried, and volatility wasn't calculated. * marks an adsorbed species, (g) a gas and (s) a solid. Formulas show which atoms are joined, and no multiple bonds.", "caveat": "In rev-vdW-DF2's tests of this slab with Cl, CO and an adatom, a finer k-mesh than the energies' moved an energy of adsorption by up to 0.02 eV (0.8%), a wider cell (where the site was the same) by 0.006 eV (0.3%), and more held layers by 0.04 eV (1.9%), where the percentages are of those energies' mean size. The clean slab has no moment in rev-vdW-DF2, but r²SCAN+rVV10 has a magnetic state that is 41 meV an atom lower, which isn't used.", "series": ["Thermal ALD on CoAl(110) with Al(N(CH3)2)3 and then H2, in which the metal's precursor changes", "Thermal ALD on CoAl(110) from Co(Me-amd)2, in which the co-reactant changes", "Thermal ALD from Co(Me-amd)2 and Al(N(CH3)2)3 and then H2, in which the film or its face changes"], "conditions": "Co(Me-amd)2 at 10 Pa for 2 s, then Al(N(CH3)2)3 at 100 Pa for 10 s, then H2 at 100 Pa for 10 s, each followed by 5 s in vacuum. Single Al(N(CH3)2)3 units are in equilibrium with larger molecules, which are taken to land as such units with no barrier.", "method": {"slab": "The slab was cut from the crystal at rev-vdW-DF2's lattice (a = 2.839 Å), and is 6.2 Å thick, with its lowest 50% of atoms held and Al and Co outermost. It's the face that NiAl and RhAl have lowest in rev-vdW-DF2, and its surface energy is 5% above that of CoAl's own lowest, (210), at the middle of the film's range of chemical potentials.", "dft": "Plane-wave PAW DFT in our DFT code. Each adsorbed fragment and each step was calculated alone on a slab about 11 to 14 Å wide. Learned potentials proposed poses and paths, and rev-vdW-DF2 gave the structures and the adsorbates' harmonic vibrations. r²SCAN+rVV10, optB88-vdW and RPBE are single points on those. optB88-vdW is close kin to rev-vdW-DF2, so their agreement shows little. RPBE has no dispersion, and can leave a molecule unbound on those structures, which acts as a false barrier to its landing, so its kinetics means little for bulky precursors. r²SCAN+rVV10 would make this slab a magnet, so for states with a moment it ran without spin, and rev-vdW-DF2's change with spin was added. ", "network": "The steps were listed by rule: the loss of each ligand, the scissions of small fragments, chosen transfers of H and of ligands, and the ways to volatile products. A step outside that list may be faster. A metal complex or silane that any of our cycles doses is taken only in the pose in which it lands, even where a step makes it on the face. Some have a form that is lower by 0.2 to about 2 eV, so such a step can be far too slow. A larger ligand breaks down only by the one or two routes that a rough search with the learned potential PET-MAD found easiest, and takes H in one order. That choice matters: for one Ru precursor, adding other cycles' carbon fragments cut the growth 7 to 600 times, and the precursor's own deposition thousands of times. The co-reactant by itself runs on all this cycle's steps, which depend on the precursor's ligands, so its own deposit, and whether growth counts as self-limited, can differ greatly between cycles on one face.", "rates": "Harmonic transition-state theory, on the adsorbates' own modes less a saddle's lowest, with those under 50 cm⁻¹ raised to that, and ideal gases with their full entropy. There's no tunnelling, and equivalent paths count once. Diffusion and a molecule's landing in its adsorbed state are assumed to have no barrier. An atom joins or leaves a solid, with no barrier, as a bare adatom. On a flat face a lone one usually lies well above the solid, so the last ligand may leave more easily at a real step or island. A metal atom can also do so with one of the face's O, as at a kink, and in a further run with one halogen. Either can give etching, which may or may not be real. Where DFT's layers of a compound film's own elements, or of Al or Zn, gather into islands, atoms also pass straight between those and the solids, which can speed etching as well as growth, though a step's values are a lone adatom's. Other atoms first have to leave theirs.", "simulation": "Our own mean-field rate equations, with 15 sites a nm² and nothing fitted to measurements, ran from the clean face for up to 100 cycles. Residues can go on building up for thousands, so even a growth that isn't marked as still changing may later fall, or stop. By-products never return, one with a metal, Si or B but no C or H leaves no faster than its vapour pressure in that functional allows (where it isn't also a reactant, and the calculated solids and 100 Pa of O2 can make it up; RPBE's is often many powers of ten above the others', and can give false etching), and the face keeps its structure. In a cycle, residues stay on top and block the face, and a solid that their chemical potentials favour is only noted. The precursor was also run by itself, on the steps that all its cycles on this face share, and once more with its metal's carbides, nitrides, oxides and phosphides free to grow and one atomic layer of the film within reach. Any carbon of its own can also become graphite, with no barrier, in a third such run, and in no other. In those three its own O, and its N except on a nitride, are crowded as its other fragments are. No other solid has a surface of its own, so the model can miss the growth of an oxide that ends a real window. The cycles ended sooner only where they repeated exactly, or were very slow to integrate. Any others are marked as still changing if their deposit varied by over 5% plus 0.005 atoms a nm² in the last 30, unless they swing. A swing's mean can depend on the time steps. The metal and each calculated compound of the film's two elements can grow, with no barrier to nucleation or to mixing, though a bare metal atom reaches a compound only through its pure solid, and one atomic layer of the earlier film can react in each cycle, or in the whole of a reactant's run by itself. Many windows rest on that depth. Bare foreign adatoms that are under 1e-20 a site name no solid, unless the face also holds islands of them, or bare carbon chains.", "crowding": "A fragment's binding weakens as in DFT's layers of it, or of one with the same two or more atoms other than H, and steeply beyond the densest, which a small cell can make too sharp for a large ligand. Any other, and NH3, is raised by the layer's spreading pressure times its van der Waals footprint, and if it's volatile by at most its binding. Any attraction in DFT's layers is left out, unless single atoms gather into islands. A gas with a calculated vapour pressure counts as volatile above 1e-4 Pa, a sharp switch that can itself start or stop the growth. Only this cycle's own layers lend their curves, so another cycle on this face may crowd the same fragment differently. A molecule that may lie on top of the layer takes almost no room, so one that evaporates slowly can pile up past a layer. A metal complex's saddle is raised as its reactants are, and any other by the mean of its two sides. There are no hydrogen bonds between unlike species, so NH3 and H2O are hindered too much. In 5678 of our rev-vdW-DF2 calculations of a fragment or a saddle in a layer of another, made after this rule was chosen, the mean rise was 0.52 eV, and 0.80 eV by this rule, whose mean error was 0.50 eV (77% of the rises' mean size). 40% of those layers were of O, CO, Cl or F, and 75% on pure metals. A full layer can jam, since a step's products need their whole size in it, which can give a false lack of growth. Growth can be very sensitive to those sizes: making one residue 7% smaller cut one cycle's a hundredfold, and giving fragments that differ only in H their own sizes, in place of one, moved some onsets by over 200 K, in several functionals alike. The model also assumes that H crowds only H, that bare metal atoms crowd only each other, that a co-reactant's own O, N, halogen, Si, B, Al or Zn species crowd only each other (but for O beside a halide or oxide precursor), and that all the rest crowd each other. In DFT's layers those groups do crowd each other. The assumption stands in for a real layer's defects and for reactions on top of it, so the groups' amounts can add up to more than a real face holds. One further run has a single group. Where a layer was calculated in two cells, and its lone fragment binds more strongly in the wider one than in the narrower, that gain is left out, as is any smaller repulsion."}, "checks_against_measurements": ["This model missed our pass mark against published processes (70% of each outcome right, and temperatures within 50 K, better than guessing their median and 75% in order). So did an earlier version, whose cases guided its changes. It ran at its own doses, on flat faces, and is fitted to no case, but wasn't built blind to any. Growth counted, self-limited or not, at any temperature that the paper tried, unless one foreign solid stayed favoured. The figures are rev-vdW-DF2's. Its new cases are too few for a pass. Of 6 processes that grew the metal, it grew it in 3, but all of those are just old cases with one more dose. In 6 that grew an oxide or a nitride, it grew no metal, but nothing else either. For 7 precursors, its temperatures of decomposition were a mean 219 K from the published ones (42% of the absolute temperature; +162 K with its sign), or 120 K (23%; +40 K) if their carbon can become graphite, against 85 K for guessing their median. Many of the published ones are only upper bounds, and one is disputed. On the old cases, which are no test of the changes, it grew the metal in 19 of the 24 that did (RPBE in 4, and rev-vdW-DF2 in 2 if every adsorbate crowds every other), and wrongly in 3 of the 11 that didn't. It was off by 78 K (16%; +58 K) in 18 lowest reported temperatures of growth, against 47 K for guessing, and by 267 K (50%; +255 K) in 8 of decomposition, or 126 K (24%; +37 K) with graphite, against 86 K. Temperatures outside 50 to 650 °C count as those ends, and without graphite 9 of the 15 precursors didn't decompose below 650 °C. Most of the processes that grew the metal burn the ligands of Ru, Rh or Ir, and none confirms the model's growth from a chloride, or of a silicide or an aluminide.", "Against the tabulated enthalpies of 26 whole reactions of 12 precursors (halides, carbonyls and RuO₄), for each molecule of precursor, the mean absolute error was 1.57 eV (47% of the mean size) in rev-vdW-DF2, 1.59 (47%) in r²SCAN+rVV10, 1.94 (57%) in optB88-vdW and 1.76 (52%) in RPBE. Every one was too far uphill in every method, so the methods' spread doesn't show this error. VASP repeated three of them in all but RPBE, and was a further 0.05 to 0.36 eV uphill (2% to 13% of the error). In rev-vdW-DF2, 93 differences between them of over 0.3 eV (5.1 on average) were 15% off, and 95% had the right sign. So rev-vdW-DF2 missed our pass mark (0.5 eV and 15%). For 3 that burn two precursors' ligands, the mean absolute error was 5.53 eV (8.9% of the mean size) in rev-vdW-DF2, 4.46 (7.1%) in r²SCAN+rVV10, 5.67 (9.1%) in optB88-vdW and 4.88 (7.8%) in RPBE. So rev-vdW-DF2 missed our pass mark (the same).", "Against 15 barriers of small molecules on Ru, Rh, Ir and NiAl, derived from measurements (three are those of functionals that match molecular beams, one of them RPBE), the mean absolute error was 0.41 eV (46% of the mean size) in rev-vdW-DF2, 0.50 (55%) in r²SCAN+rVV10, 0.35 (39%) in optB88-vdW and 0.16 (18%) in RPBE. On average rev-vdW-DF2 put the 7 from the gas 0.56 eV (77%) too low, the 5 splittings on the surface 0.29 eV (31%) too low and the 3 recombinations 0.28 eV (22%) too high. In rev-vdW-DF2, 29 differences between them of over 0.2 eV (0.87 on average) were 58% off, and 86% had the right sign. So rev-vdW-DF2 missed our pass mark (0.2 eV and 25%, with differences under 50% off and 85% right in sign). RPBE met it. Trends between faces are barely tested. No measured case had a halogen, a precursor or a large ligand, or was on Mo or a silicide.", "Against 9 binding energies of H, O and small molecules on Ru, Rh and Ir, derived from measurements, the mean absolute error was 0.33 eV (29% of the mean size) in rev-vdW-DF2, 0.49 (43%) in r²SCAN+rVV10, 0.33 (29%) in optB88-vdW and 0.29 (25%) in RPBE. In rev-vdW-DF2, all of them were too strong. RPBE's error is mostly that of NH₃ and two alkanes, which it binds too weakly or not at all. In rev-vdW-DF2, 7 differences between them of over 0.2 eV (0.61 on average) were 25% off, and 100% had the right sign. So rev-vdW-DF2 missed our pass mark (0.2 eV and 25%, with differences under 50% off and 85% right in sign). Trends between faces are barely tested. No measured case had a halogen, a precursor or a large ligand, or was on Mo or a compound."], "this_network": {"fragments": 68, "steps": {"with a saddle": 101, "with an estimated top": 3}, "layers": 15}, "how_steps_are_given": "Each functional's list is the reaction energy and the barrier (electronic, in eV), and log10 of the rate constant per second at 200, 300 and 400 °C. All are for the bare face, and count from reactants that lie apart, so crowding changes them. A rate is the constant times each reactant's coverage, and a landing's is for one site at its dose's pressure. The bonds and the prefactor are rev-vdW-DF2's, and the prefactor goes with the electronic barrier at 300 °C. The lists of fastest steps rank only scissions, chosen transfers and desorption, and not additions or most other reverse steps, which may be faster.", "cycle": {"simulation": "rev-vdW-DF2's at 375 °C", "outcome": "self-limited growth", "its last cycle's balance for each Co atom, to two figures, without traces but with side reactions, which an endless supply of gas can make huge": "Co(Me-amd)2(g) + 1.4 Al(N(CH3)2)3(g) → 0.13 Co2Al5(s) + 0.72 CoAl(s) + 3.7 CH3NCH2(g) + 1.9 CH3CN(g) + 0.61 C2H4(g) + 0.31 C2H2(g) + 2.7 HCN(g) + 5.2 H2(g) + 0.85 CH4(g)", "route": "One closed route along that cycle's net flows, for one unit of CoAl. Others run beside it, so its net reaction needn't be the balance. On balance this route takes up no H2.", "net": {"reaction": "Co(Me-amd)2(g) + Al(N(CH3)2)3(g) → CoAl(s) + 3 CH3NCH2(g) + 2 CH3CN(g) + C2H4(g) + 2 HCN(g) + 9/2 H2(g)", "electronic energy, and free energy at 200, 300 and 400 °C with each gas at 1 bar, in eV": {"rev-vdW-DF2": [8.08, -0.56, -2.05, -3.54], "r²SCAN+rVV10": [9.29, 0.65, -0.83, -2.32], "optB88-vdW": [8.03, -0.61, -2.09, -3.58], "RPBE": [5.94, -2.7, -4.18, -5.67]}, "agreement": "The functionals agree on the sign at 300 °C, where they differ by up to 3.35 eV, or 146% of its mean size.", "by_other_methods": {"about": "Enthalpy at 298 K, partly from measurement. The gases and the solid's free atoms are in each method, in Gaussians, with rev-vdW-DF2's vibrations. The atoms condense by their elements' measured enthalpies of sublimation (CRC Handbook, 2000), and a compound forms from its elements in rev-vdW-DF2. It has no spin–orbit coupling, whose lowering of a heavy atom would put deposition further downhill. No rate or simulation uses it. Against the tabulated enthalpies of 12 reductions of gaseous halides and oxides by H₂, the mean absolute error was 0.46 eV (20% of the mean size) in ωB97M-V, 0.55 (23%) in ωB97M(2) and 0.35 (15%) in CCSD(T). So ωB97M-V missed our pass mark (0.5 eV and 15%). On the 26 reactions by which the slabs' methods were checked, the mean absolute error was 0.72 eV (21% of the mean size) in ωB97M-V, 0.85 (25%) in ωB97M(2) and 0.32 (9.4%) in CCSD(T). On the 3 that burn ligands, the mean absolute error was 1.68 eV (2.7% of the mean size) in ωB97M-V, 1.68 (2.7%) in ωB97M(2) and 0.32 (2.1%) in CCSD(T) (on the 1 that gave a value). No scored case had Rh or Ir. The double hybrid ωB97M(2) can break down on Ni and Co complexes: it gives 4.0 eV for Ni(CO)4 → Ni + 4 CO, over twice CCSD(T)'s 1.9. No scored case had Co.", "enthalpy_at_25_°C_eV": {"ωB97M-V": 6.69, "ωB97M(2)": 6.57}}}, "doses": [{"dose": "Co(Me-amd)2", "sum": "Co(Me-amd)2(g) + Al* → CoAl(s) + 2 CH3CN(g) + 2 HCN(g) + 5 H2(g) + C2*", "steps": [{"step": "Co(Me-amd)2(g) → Co(Me-amd)2*", "rev-vdW-DF2": [-3.69, 0.0, 3.7, 3.7, 3.7], "r²SCAN+rVV10": [-3.92, 0.0, 3.7, 3.7, 3.7], "optB88-vdW": [-3.6, 0.0, 3.7, 3.7, 3.7], "RPBE": [-0.7, 0.0, -0.9, -2.0, -2.7]}, {"step": "Co(Me-amd)2* → Co(Me-amd)* + Me-amd*", "note": "Its top is the highest of several saddles.", "rev-vdW-DF2": [-0.09, 0.42, 8.3, 9.1, 9.6], "r²SCAN+rVV10": [0.03, 0.54, 7.0, 8.0, 8.7], "optB88-vdW": [-0.13, 0.43, 8.2, 9.0, 9.5], "RPBE": [0.21, 10.6, 11.0, 11.2], "bonds_at_the_saddle": "Co–N 2.01 Å", "log10_prefactor": 12.8}, {"step": "Co(Me-amd)* → Co(CH3NC(CH3)NCH2)* + H*", "rev-vdW-DF2": [-0.75, 0.31, 10.8, 11.2, 11.5], "r²SCAN+rVV10": [-0.9, 0.25, 11.5, 11.8, 12.0], "optB88-vdW": [-0.58, 0.39, 9.9, 10.5, 10.9], "RPBE": [0.39, 10.0, 10.5, 10.9], "bonds_at_the_saddle": "C–H 1.45 Å", "log10_prefactor": 13.9}, {"step": "Co(CH3NC(CH3)NCH2)* → Co* + CH3NC(CH3)NCH2*", "rev-vdW-DF2": [0.04, 0.72, 4.8, 6.1, 7.1], "r²SCAN+rVV10": [0.3, 1.5, 3.4, 4.8], "optB88-vdW": [0.0, 0.62, 5.8, 7.0, 7.9], "RPBE": [0.35, 0.91, 2.6, 4.4, 5.7], "bonds_at_the_saddle": "Co–N 2.98 Å", "log10_prefactor": 12.4}, {"step": "Me-amd* → CH3NC(CH3)NCH2* + H*", "rev-vdW-DF2": [-0.44, 0.37, 9.0, 9.5, 9.8], "r²SCAN+rVV10": [-0.49, 0.33, 9.5, 9.9, 10.1], "optB88-vdW": [-0.35, 0.48, 7.9, 8.6, 9.0], "RPBE": [0.06, 0.78, 4.7, 5.9, 6.8], "bonds_at_the_saddle": "C–H 1.47 Å", "log10_prefactor": 12.8}, {"step": "CH3NC(CH3)NCH2* → CH3NC(CH3)NCH* + H*", "times": "2", "rev-vdW-DF2": [-0.37, 0.24, 13.0, 13.1, 13.1], "r²SCAN+rVV10": [-0.44, 0.19, 13.0, 13.1, 13.1], "optB88-vdW": [-0.35, 12.6, 13.0, 13.1], "RPBE": [-0.67, 0.0, 13.0, 13.1, 13.1], "bonds_at_the_saddle": "C–H 1.55 Å", "log10_prefactor": 15.2}, {"step": "CH3NC(CH3)NCH* → CH2NC(CH3)NCH* + H*", "times": "2", "rev-vdW-DF2": [-0.18, 0.72, 5.8, 6.9, 7.7], "r²SCAN+rVV10": [-0.35, 0.6, 7.1, 8.0, 8.6], "optB88-vdW": [-0.03, 0.88, 4.2, 5.5, 6.5], "RPBE": [0.22, 1.09, 1.9, 3.7, 4.9], "bonds_at_the_saddle": "C–H 1.52 Å", "log10_prefactor": 13.3}, {"step": "CH2NC(CH3)NCH* → CHNC(CH3)NCH* + H*", "times": "2", "rev-vdW-DF2": [-0.34, 11.4, 11.7, 12.0], "r²SCAN+rVV10": [-0.43, 0.22, 12.2, 12.4, 12.5], "optB88-vdW": [-0.22, 0.41, 10.1, 10.6, 11.0], "RPBE": [-0.27, 0.36, 10.6, 11.1, 11.4], "bonds_at_the_saddle": "C–H 1.61 Å", "log10_prefactor": 14.2}, {"step": "CHNC(CH3)NCH* → CHNC(CH3)NC* + H*", "times": "2", "rev-vdW-DF2": [-0.46, 0.33, 10.8, 11.2, 11.5], "r²SCAN+rVV10": [-0.47, 0.39, 10.1, 10.6, 11.0], "optB88-vdW": [-0.45, 0.33, 10.8, 11.2, 11.5], "RPBE": [-0.74, 0.18, 12.3, 12.5, 12.6], "bonds_at_the_saddle": "C–H 1.50 Å", "log10_prefactor": 14.1}, {"step": "CHNC(CH3)NC* → CH3C(N)NC* + CH*", "times": "2", "rev-vdW-DF2": [-0.6, 0.96, 2.9, 4.6, 5.8], "r²SCAN+rVV10": [-0.65, 2.3, 4.1, 5.4], "optB88-vdW": [-0.59, 0.95, 3.1, 4.7, 5.9], "RPBE": [-0.55, 1.14, 1.0, 3.0, 4.4], "bonds_at_the_saddle": "N–C 1.95 Å", "log10_prefactor": 13.1}, {"step": "CH3C(N)NC* → CH3CN* + CN*", "times": "2", "rev-vdW-DF2": [-0.36, 0.85, 4.0, 5.6, 6.7], "r²SCAN+rVV10": [0.77, 4.9, 6.3, 7.3], "optB88-vdW": [-0.38, 0.78, 4.7, 6.2, 7.2], "RPBE": [-0.17, 1.03, 2.1, 4.0, 5.3], "bonds_at_the_saddle": "N–C 1.92 Å", "log10_prefactor": 13.0}, {"step": "CH3CN* → CH3CN(g)", "times": "2", "rev-vdW-DF2": [2.17, 2.17, -5.2, -1.4, 1.4], "r²SCAN+rVV10": [2.52, 2.52, -9.0, -4.4, -1.3], "optB88-vdW": [2.06, 2.06, -4.2, -0.5, 2.1], "RPBE": [1.17, 1.17, 5.4, 7.4, 8.8], "log10_prefactor": 17.7}, {"step": "CH* → C* + H*", "times": "2", "rev-vdW-DF2": [-0.14, 0.9, 4.3, 5.9, 6.9], "r²SCAN+rVV10": [-0.25, 0.85, 4.9, 6.3, 7.3], "optB88-vdW": [-0.1, 0.95, 3.8, 5.4, 6.6], "RPBE": [0.11, 1.14, 1.8, 3.8, 5.2], "bonds_at_the_saddle": "C–H 1.53 Å", "log10_prefactor": 13.8}, {"step": "CN* + H* → HCN*", "times": "2", "rev-vdW-DF2": [0.03, 1.0, 2.5, 4.3, 5.7], "r²SCAN+rVV10": [0.03, 1.07, 1.7, 3.7, 5.1], "optB88-vdW": [0.02, 1.03, 2.2, 4.1, 5.4], "RPBE": [0.11, 0.99, 2.5, 4.4, 5.7], "bonds_at_the_saddle": "C–H 1.41 Å", "log10_prefactor": 13.1}, {"step": "HCN* → HCN(g)", "times": "2", "rev-vdW-DF2": [2.29, 2.29, -6.8, -2.6, 0.3], "r²SCAN+rVV10": [2.67, 2.67, -10.8, -5.9, -2.5], "optB88-vdW": [2.17, 2.17, -5.5, -1.6, 1.2], "RPBE": [1.47, 1.47, 1.9, 4.6, 6.4], "log10_prefactor": 17.5}, {"step": "2 C* → C2*", "rev-vdW-DF2": [0.5, 1.68, -4.3, -1.2, 1.0], "r²SCAN+rVV10": [0.77, 1.94, -7.0, -3.5, -1.0], "optB88-vdW": [0.38, 1.67, -4.2, -1.1, 1.1], "RPBE": [0.2, 1.73, -4.9, -1.7, 0.6], "bonds_at_the_saddle": "C–C 2.00 Å", "log10_prefactor": 13.6}, {"step": "2 H* → H2*, with no saddle by assumption", "times": "5", "note": "Many starts of H2* fell apart as they relaxed on the learned potential PET-MAD, so the simulation lets it split and rejoin with no saddle, beside any path that has one. DFT didn't test that.", "reaction_energy_eV": {"rev-vdW-DF2": 1.43, "r²SCAN+rVV10": 1.67, "optB88-vdW": 1.3, "RPBE": 1.2}}, {"step": "H2* → H2(g)", "times": "5", "rev-vdW-DF2": [0.04, 0.04, 11.6, 11.5, 11.4], "r²SCAN+rVV10": [0.04, 0.04, 11.7, 11.6, 11.5], "optB88-vdW": [0.05, 0.05, 11.5, 11.4, 11.3], "RPBE": [0.0, 0.0, 12.1, 11.9, 11.8], "log10_prefactor": 11.9}, {"step": "Co* → Co(s)", "note": "r²SCAN+rVV10's energy is left out, since the adatom's borrowed change with spin wouldn't cancel against the solid's own. That functional's simulation still uses it.", "reaction_energy_eV": {"rev-vdW-DF2": -0.96, "optB88-vdW": -0.91, "RPBE": -0.7}}, {"step": "Co(s) + Al* → CoAl(s)", "reaction_energy_eV": {"rev-vdW-DF2": -0.65, "r²SCAN+rVV10": -0.53, "optB88-vdW": -0.62, "RPBE": -0.77}}]}, {"dose": "Al(N(CH3)2)3", "sum": "Al(N(CH3)2)3(g) → Al* + 3 CH3NCH2(g) + 3/2 H2(g)", "steps": [{"step": "Al(N(CH3)2)3(g) → Al(N(CH3)2)3*", "rev-vdW-DF2": [-2.55, 0.0, 1.7, 3.3, 4.4], "r²SCAN+rVV10": [-2.65, 0.0, 0.6, 2.4, 3.6], "optB88-vdW": [-2.67, 0.0, 1.0, 2.7, 3.9], "RPBE": [-0.68, 0.0, 4.8, 4.4, 3.6]}, {"step": "Al(N(CH3)2)3* → Al(N(CH3)2)2* + N(CH3)2*", "rev-vdW-DF2": [-0.09, 0.47, 7.0, 7.8, 8.5], "r²SCAN+rVV10": [-0.2, 0.21, 9.7, 10.1, 10.4], "optB88-vdW": [0.05, 0.6, 5.6, 6.7, 7.5], "RPBE": [0.04, 0.65, 5.1, 6.3, 7.1], "bonds_at_the_saddle": "Al–N 2.27 Å", "log10_prefactor": 12.0}, {"step": "Al(N(CH3)2)2* → Al(N(CH3)2)* + N(CH3)2*", "rev-vdW-DF2": [0.07, 0.61, 7.5, 8.6, 9.3], "r²SCAN+rVV10": [-0.19, 0.44, 9.3, 10.0, 10.6], "optB88-vdW": [0.17, 0.65, 7.0, 8.2, 9.0], "RPBE": [-0.06, 0.51, 8.6, 9.5, 10.1], "bonds_at_the_saddle": "Al–N 2.43 Å", "log10_prefactor": 13.9}, {"step": "Al(N(CH3)2)* → Al* + N(CH3)2*", "rev-vdW-DF2": [0.64, 1.17, -0.7, 1.4, 2.9], "r²SCAN+rVV10": [0.63, 1.23, -1.3, 0.9, 2.5], "optB88-vdW": [0.7, 1.21, -1.1, 1.1, 2.6], "RPBE": [1.32, 1.79, -7.2, -4.0, -1.7], "bonds_at_the_saddle": "Al–N 2.45 Å", "log10_prefactor": 11.7}, {"step": "N(CH3)2* → CH3NCH2* + H*", "times": "3", "rev-vdW-DF2": [-0.84, 0.3, 11.0, 11.4, 11.7], "r²SCAN+rVV10": [-1.0, 0.29, 11.1, 11.5, 11.8], "optB88-vdW": [-0.68, 0.38, 10.1, 10.7, 11.1], "RPBE": [-0.7, 0.38, 10.2, 10.7, 11.1], "bonds_at_the_saddle": "C–H 1.48 Å", "log10_prefactor": 14.1}, {"step": "CH3NCH2* → CH3NCH2(g)", "times": "3", "rev-vdW-DF2": [2.0, 2.0, -3.0, 0.7, 3.3], "r²SCAN+rVV10": [2.35, 2.35, -6.7, -2.4, 0.6], "optB88-vdW": [1.88, 1.88, -1.7, 1.8, 4.2], "RPBE": [0.94, 0.94, 8.4, 10.0, 11.2], "log10_prefactor": 18.3}, {"step": "2 H* → H2*, with no saddle by assumption", "times": "3/2", "values": "as above"}, {"step": "H2* → H2(g)", "times": "3/2", "values": "as above"}]}, {"dose": "H2", "sum": "2 H2(g) + C2* → C2H4(g)", "steps": [{"step": "H2(g) → H2*", "times": "2", "rev-vdW-DF2": [-0.04, 0.0, 5.8, 5.7, 5.7], "r²SCAN+rVV10": [-0.04, 0.0, 5.8, 5.7, 5.7], "optB88-vdW": [-0.05, 0.0, 5.8, 5.7, 5.7], "RPBE": [0.0, 0.0, 5.8, 5.7, 5.7]}, {"step": "H2* → 2 H*, with no saddle by assumption", "times": "2", "note": "Many starts of H2* fell apart as they relaxed on the learned potential PET-MAD, so the simulation lets it split and rejoin with no saddle, beside any path that has one. DFT didn't test that.", "reaction_energy_eV": {"rev-vdW-DF2": -1.43, "r²SCAN+rVV10": -1.67, "optB88-vdW": -1.3, "RPBE": -1.2}}, {"step": "C2* + H* → CHC*", "rev-vdW-DF2": [2.3, 4.2, 5.5], "r²SCAN+rVV10": [-0.32, 2.3, 4.2, 5.5], "optB88-vdW": [-0.27, 1.06, 1.8, 3.8, 5.2], "RPBE": [-0.35, 0.99, 2.5, 4.4, 5.7], "bonds_at_the_saddle": "C–H 1.62 Å", "log10_prefactor": 13.1}, {"step": "CHC* + H* → CH2C*", "rev-vdW-DF2": [0.02, 0.92, 3.8, 5.5, 6.7], "r²SCAN+rVV10": [0.06, 0.96, 3.3, 5.1, 6.4], "optB88-vdW": [0.0, 0.95, 3.4, 5.2, 6.5], "RPBE": [-0.16, 0.81, 4.9, 6.4, 7.5], "bonds_at_the_saddle": "C–H 1.48 Å", "log10_prefactor": 13.6}, {"step": "CH2C* + H* → CH2CH*", "rev-vdW-DF2": [0.51, 0.88, 3.4, 5.1, 6.2], "r²SCAN+rVV10": [0.62, 1.01, 2.1, 4.0, 5.3], "optB88-vdW": [0.47, 0.86, 3.6, 5.2, 6.4], "RPBE": [0.46, 0.91, 3.1, 4.8, 6.0], "bonds_at_the_saddle": "C–H 1.58 Å", "log10_prefactor": 12.8}, {"step": "CH2CH* + H* → C2H4*", "rev-vdW-DF2": [0.2, 0.5, 7.4, 8.4, 9.1], "r²SCAN+rVV10": [0.22, 0.52, 7.3, 8.3, 9.0], "optB88-vdW": [0.18, 0.52, 7.3, 8.3, 9.0], "RPBE": [0.16, 0.51, 7.4, 8.3, 9.0], "bonds_at_the_saddle": "C–H 1.70 Å", "log10_prefactor": 12.8}, {"step": "C2H4* → C2H4(g)", "rev-vdW-DF2": [1.4, 1.4, 2.4, 5.0, 6.7], "r²SCAN+rVV10": [1.69, 1.69, -0.7, 2.4, 4.5], "optB88-vdW": [1.25, 1.25, 4.0, 6.3, 7.8], "RPBE": [0.61, 0.61, 10.8, 11.9, 12.6], "log10_prefactor": 17.2}]}]}, "competing_reactions": {"fastest_steps_of_each_reactant_and_ligand": {"Co(Me-amd)2*": [{"step": "Co(Me-amd)2* → Co(Me-amd)* + Me-amd*", "values": "as above"}, {"step": "Co(Me-amd)2* → Co(CH3NC(CH3)NCH2)(Me-amd)* + H*", "rev-vdW-DF2": [-0.3, 0.55, 8.0, 8.8, 9.3], "r²SCAN+rVV10": [0.59, 7.6, 8.5, 9.1], "optB88-vdW": [-0.21, 6.9, 7.9, 8.6], "RPBE": [-0.6, 0.64, 7.0, 8.0, 8.7], "bonds_at_the_saddle": "C–H 1.48 Å", "log10_prefactor": 13.7}, {"step": "Co(Me-amd)2* + H* → Co(Me-amd)* + HMe-amd*", "note": "Its top is the highest of several saddles.", "rev-vdW-DF2": [0.52, 2.0, -10.1, -6.2, -3.4], "r²SCAN+rVV10": [-13.1, -8.6, -5.5], "optB88-vdW": [0.49, 1.92, -9.3, -5.5, -2.9], "RPBE": [0.13, 1.56, -5.5, -2.3, -0.2], "bonds_at_the_saddle": "Co–N 3.47 Å, N–H 1.03 Å", "log10_prefactor": 11.4}, {"step": "Co(Me-amd)2* → Co(Me-amd)2(g)", "rev-vdW-DF2": [3.69, 3.69, -14.2, -7.5, -2.8], "r²SCAN+rVV10": [3.92, 3.92, -16.6, -9.5, -4.6], "optB88-vdW": [3.6, 3.6, -13.3, -6.7, -2.2], "RPBE": [0.7, 0.7, 13.0, 13.1, 13.1], "log10_prefactor": 24.9}], "Al(N(CH3)2)3*": [{"step": "Al(N(CH3)2)3* → Al(N(CH3)2)2* + N(CH3)2*", "values": "as above"}, {"step": "Al(N(CH3)2)3* → Al(N(CH3)2)3(g)", "rev-vdW-DF2": [2.55, 2.55, -7.6, -3.0, 0.2], "r²SCAN+rVV10": [2.65, 2.65, -8.7, -3.9, -0.6], "optB88-vdW": [2.67, 2.67, -8.9, -4.0, -0.7], "RPBE": [0.68, 0.68, 12.3, 13.1, 13.1], "log10_prefactor": 19.4}], "H2*": [{"step": "H2* → H2(g)", "values": "as above"}, {"step": "H2* → 2 H*", "rev-vdW-DF2": [-1.43, 0.07, 10.5, 10.5, 10.6], "r²SCAN+rVV10": [-1.67, 0.01, 11.1, 11.1, 11.1], "optB88-vdW": [-1.3, 0.08, 10.3, 10.4, 10.5], "RPBE": [-1.2, 0.15, 9.6, 9.8, 10.0], "bonds_at_the_saddle": "H–H 0.76 Å", "log10_prefactor": 11.1}], "Me-amd*": [{"step": "Me-amd* → CH3NC(CH3)NCH2* + H*", "values": "as above"}], "N(CH3)2*": [{"step": "N(CH3)2* → CH3NCH2* + H*", "values": "as above"}]}, "the_precursor_alone": {"about": "One dose and purge of the precursor on the clean face at 400 °C, in rev-vdW-DF2's simulation.", "gases_given_off_less_taken_up_per_nm2": {"H2(g)": 22, "HCN(g)": 8.9, "CH3CN(g)": 8.9, "Co(Me-amd)2(g)": -4.7, "C2H2(g)": 0.012}, "left_on_each_nm2": {"C2*": 4.4, "Al(Me-amd)*": 0.44, "Co*": 0.3}, "one_of_its_routes": "Co(Me-amd)2(g) → Co(s) + 2 CH3CN(g) + 2 HCN(g) + 5 H2(g) + C2*", "steps": [{"step": "Co(Me-amd)2(g) → Co(Me-amd)2*", "values": "as above"}, {"step": "Co(Me-amd)2* → Co(Me-amd)* + Me-amd*", "values": "as above"}, {"step": "Co(Me-amd)* → Co(CH3NC(CH3)NCH2)* + H*", "values": "as above"}, {"step": "Co(CH3NC(CH3)NCH2)* → Co* + CH3NC(CH3)NCH2*", "values": "as above"}, {"step": "Me-amd* → CH3NC(CH3)NCH2* + H*", "values": "as above"}, {"step": "CH3NC(CH3)NCH2* → CH3NC(CH3)NCH* + H*", "times": "2", "values": "as above"}, {"step": "CH3NC(CH3)NCH* → CH2NC(CH3)NCH* + H*", "times": "2", "values": "as above"}, {"step": "CH2NC(CH3)NCH* → CHNC(CH3)NCH* + H*", "times": "2", "values": "as above"}, {"step": "CHNC(CH3)NCH* → CHNC(CH3)NC* + H*", "times": "2", "values": "as above"}, {"step": "CHNC(CH3)NC* → CH3C(N)NC* + CH*", "times": "2", "values": "as above"}, {"step": "CH3C(N)NC* → CH3CN* + CN*", "times": "2", "values": "as above"}, {"step": "CH3CN* → CH3CN(g)", "times": "2", "values": "as above"}, {"step": "CH* → C* + H*", "times": "2", "values": "as above"}, {"step": "CN* + H* → HCN*", "times": "2", "values": "as above"}, {"step": "HCN* → HCN(g)", "times": "2", "values": "as above"}, {"step": "2 C* → C2*", "values": "as above"}, {"step": "2 H* → H2*, with no saddle by assumption", "times": "5", "values": "as above"}, {"step": "H2* → H2(g)", "times": "5", "values": "as above"}, {"step": "Co* → Co(s)", "values": "as above"}]}, "by_thermodynamics": {"about": "Each reactant's most favourable overall reaction by itself or with the film, whatever its rate, among the calculated solids and this network's gases, by rev-vdW-DF2's free energy at 300 °C.", "Co(Me-amd)2": {"reaction": "4 CoAl(s) + Co(Me-amd)2(g) → 4 AlN(s) + 5 Co(s) + 7/2 C(s) + 9/2 CH4(g)", "electronic energy, and free energy at 200, 300 and 400 °C with each gas at 1 bar, in eV": {"rev-vdW-DF2": [-11.4, -13.21, -13.5, -13.78], "r²SCAN+rVV10": [-12.93, -14.73, -15.03, -15.31], "optB88-vdW": [-12.29, -14.09, -14.39, -14.67], "RPBE": [-9.75, -11.55, -11.85, -12.13]}, "agreement": "The functionals agree on the sign at 300 °C, where they differ by up to 3.18 eV, or 23% of its mean size."}, "Al(N(CH3)2)3": {"reaction": "4 CoAl(s) + [Al(N(CH3)2)3]2(g) → 6 AlN(s) + 4 Co(s) + 3 C(s) + 9 CH4(g)", "electronic energy, and free energy at 200, 300 and 400 °C with each gas at 1 bar, in eV": {"rev-vdW-DF2": [-13.83, -19.33, -20.3, -21.26], "r²SCAN+rVV10": [-15.72, -21.23, -22.2, -23.15], "optB88-vdW": [-14.72, -20.23, -21.2, -22.15], "RPBE": [-13.42, -18.93, -19.9, -20.85]}, "agreement": "The functionals agree on the sign at 300 °C, where they differ by up to 2.30 eV, or 11% of its mean size."}, "H2": "none"}, "decomposition_in_the_gas": {"method": "Single points in Gaussian bases in our DFT code, on PBE0-D3(BJ) structures, for the single steps that a search with the learned potential OrbMol-v2 found likeliest. Saddles have transition-state theory's rates, and bonds that break without one a ceiling, from rejoining at every collision. The rates are for 10 Pa of the vapour in 100 Pa of N2, and are forward ones alone, so less is lost where the products rejoin. Surfaces, chains and routes of several steps aren't counted, and can be far faster. Against 5 measured rates of silanes' and aluminium alkyls' eliminations at high pressure, the rates were off by a mean factor of 18.1 in ωB97M-V, 19.8 in PBE0-D3(BJ) and 86.0 in r²SCAN-D4. As free-energy barriers, in ωB97M-V, 8 differences between them of over 0.2 eV (0.68 on average) were 29% off, and 100% had the right sign. So ωB97M-V missed our pass mark (tenfold, with differences under 50% off and 85% right in sign). No transition metal's rate was checked, nor the slowing at low pressure. These rates aren't in the simulation.", "Co(Me-amd)2": {"fastest_at_400_°C": "Co(Me-amd)2 → CoH(Me-amd) + CH3NC(CH3)NCH2", "log10 of a ceiling on the calculated channels' forward rate per second at 200, 300 and 400 °C": {"ωB97M-V": [-8.4, -3.3, 0.2], "PBE0-D3(BJ)": [-9.8, -4.4, -0.7], "r²SCAN-D4": [-8.3, -3.6, -0.1], "ωB97M(2)": [-9.2, -4.0, -0.3]}}, "Al(N(CH3)2)3": {"fastest_at_400_°C": "Al(N(CH3)2)3 → AlH(N(CH3)2)2 + CH3NCH2", "doubts": ["These are the rates of the route through single Al(N(CH3)2)3 alone, and neither the vapour's rate nor a ceiling on it: at 300 °C it's mostly oligomers, which may decompose far faster by themselves.", "Some of these results are doubtful; see the notes after them."], "log10 of the calculated channels' forward rate per second at 200, 300 and 400 °C": {"ωB97M-V": [-10.5, -5.0, -1.2], "PBE0-D3(BJ)": [-9.6, -4.3, -0.5], "r²SCAN-D4": [-8.3, -3.2, 0.4], "ωB97M(2)": [-10.5, -5.0, -1.2], "CCSD(T)": [-10.8, -5.3, -1.4]}, "notes_on_the_results": {"doubts": ["The splitting of Al2(N(CH3)2)6 isn't counted as decomposition. In ωB97M-V, under 0.1% of the formula units in 10 Pa are single Al(N(CH3)2)3 at 100 °C, and 16.8% at 400 °C. The total lacks their reactions with each other, and the oligomers' own channels."]}}, "H2": {"fastest_at_400_°C": "H2 → 2 H", "log10 of a ceiling on the calculated channels' forward rate per second at 200, 300 and 400 °C": {"ωB97M-V": [-39.8, -31.6, -25.8], "PBE0-D3(BJ)": [-38.0, -30.1, -24.5], "r²SCAN-D4": [-39.4, -31.3, -25.6], "ωB97M(2)": [-39.8, -31.6, -25.8], "CCSD(T)": [-40.2, -31.9, -26.1]}}}}, "simulated_growth": {"about": "Simulated every 25 °C. Growth is the metal's atoms a nm² in the last cycle, and counts from 0.15. It's unlimited, as in chemical vapour deposition, if it's over 30 or if a dose of the precursor by itself still deposits over a quarter as much after 200 to 1,900 s of it, on the shared steps, which lack any traps or routes that this cycle's add. That deposit may then still be changing, by tenfold or more. What one reactant deposits otherwise is named at about that share, and etching is a net loss of the metal. Such rates assume an endless supply of gas. Self-limited growth needn't be saturated, since the cycle may clear the residues that stop a reactant by itself. A window is where growth is self-limited, the metal's share of the deposit is within 9 at.% of the film's, the precursor doesn't go on depositing with its residues, and no foreign solid is named. One is named only if it's favoured at the end of every dose (in unlimited growth, of the precursor's), among the elements and the incomplete set of compounds, nearly all binary, that were calculated. The face also has to hold over one atom a nm² of each of its foreign elements, even if only in whole ligands, so a solid may be favoured within a window too. Of several, the one that gains most for each of its atoms is named, though another may be more stable. Where the cycles swing, and no solid passes that test in all of them, one that passes it in over half of them is named. All four functionals put every checked deposition from a halide, a carbonyl or RuO4 too far uphill, by about half of its enthalpy's mean size, so a lack of growth, or etching, may be false even where they agree.", "doubt": "The precursor's carbon has no sink in the model's main runs, so any that stays shuts the face, and limits the growth by assumption. A lack of deposition by the precursor alone, or a window's upper end, is therefore no sign that it's stable. In the other limit, if its carbon can also become graphite with no barrier, which may be too easy, the precursor alone first goes on depositing at 150 °C in rev-vdW-DF2. Only bare C atoms and chains become graphite, so any other fragments can jam the face, and delay that by over 100 K. Each functional takes free Co(Me-amd)2 at its own lowest spin, with 1 unpaired electron in rev-vdW-DF2, but 3 in r²SCAN+rVV10. On the face they all began from rev-vdW-DF2's spin, so one that favours another may bind it too weakly, by up to several tenths of an eV. In rev-vdW-DF2 at 400 °C a dose converts or removes nearly all of the main solid in the one layer within reach, so with a deeper reach it might go on. Whether rev-vdW-DF2 has a window rests on which adsorbates are assumed to crowd each other.", "rev-vdW-DF2": {"outcomes": {"50 to 100 °C": "no growth of CoAl, with solid AlN favoured", "125 to 175 °C": "self-limited growth, off the film's composition, with solid AlN favoured", "200 to 350 °C": "self-limited growth, with solid AlN favoured", "375 °C": "self-limited growth", "400 to 525 °C": "growth, off the film's composition; a dose converts or removes nearly all of the main solid within reach, so the amounts may depend on that assumed depth; the co-reactant by itself, from the clean face, goes on depositing its own metal", "550 to 650 °C": "the cycles deposit an excess of the co-reactant's metal, off the film's composition; a dose converts or removes nearly all of the main solid within reach, so the amounts may depend on that assumed depth; the co-reactant by itself, from the clean face, goes on depositing its own metal"}, "°C": [100, 150, 200, 250, 300, 350, 400], "Co in a cycle": [0.016, 0.18, 0.67, 4.5, 6.2, 6.0], "Al in a cycle": [0.0082, 0.046, 0.18, 0.67, 4.5, 7.9, 10], "Co from the precursor alone, with no sink for its carbon": [0, 0.0088, 0, 0, 0, 0, 0], "Co from the precursor alone, if its residues can form solids, and its carbon graphite, with no barrier": [0, 0.3, 5.3, 55, 220, 500, 1000], "atoms from Al(N(CH3)2)3 alone, in one dose after a long exposure of the clean face": [0, 0, 0.0052, 0.011, 0.024, 0.27], "C left in broken ligands by its first dose": [12, 12, 7.0, 8.9, 8.9, 8.9, 8.9], "at_100_°C_where_the_cycles_give_no_growth": {"left_on_each_nm2": {"H*": 8.0, "Al(N(CH3)2)*": 1.8}, "most_limiting_step": "CH3C(N)NC* → CH3CN* + CN*, in the dose and purge of H2. Its barrier on the bare face is 0.85 eV. Made ten times faster both ways, it raises the growth a few cycles later from 0.016 to 0.056, the most of 25 tried that pile up no residue. Over the last 20 of 200 more cycles the mean growth is 0.058 with that haste, and 0.013 without."}}, "r²SCAN+rVV10": {"°C": [100, 150, 200, 250, 300, 350, 400], "Co in a cycle": [0, 2.7, 4.4], "Al in a cycle": [0, 0.034, 4.5, 11], "Co from the precursor alone, with no sink for its carbon": [0, 0, 0.017, 0, 0, 0, 0], "Co from the precursor alone, if its residues can form solids, and its carbon graphite, with no barrier": [0.0058, 0.0062, 6.3, 17], "atoms from Al(N(CH3)2)3 alone, in one dose after a long exposure of the clean face": [0, 0, 0.0073, 0.0095, 0.014, 0.088, 0.94], "still_changing_in_the_last_cycle": "75 and 250 to 275 °C", "C left in broken ligands by its first dose": [11, 11, 7.7, 6.6, 6.7, 7.5, 8.3], "at_150_°C_where_the_cycles_give_no_growth": {"most_limiting_step": "None was confirmed. Making Al(N(CH3)2)* → Al* + N(CH3)2* ten times faster both ways raises the growth a few cycles later from 0.065 to 0.13, the most of 28 tried that pile up no residue, but that gain fades. Over the last 20 of 200 more cycles the mean growth is 0.064 with that haste, and 0.063 without. No other step was followed so long."}}, "optB88-vdW": {"outcomes": {"50 to 75 °C": "no growth of CoAl, with solid AlN favoured", "100 to 175 °C": "self-limited growth, off the film's composition, with solid AlN favoured", "200 to 350 °C": "self-limited growth, with solid AlN favoured", "375 to 425 °C": "self-limited growth", "450 to 475 °C": "growth, off the film's composition; a dose converts or removes nearly all of the main solid within reach, so the amounts may depend on that assumed depth; the co-reactant by itself, from the clean face, goes on depositing its own metal", "500 °C": "growth, off the film's composition; the co-reactant by itself, from the clean face, goes on depositing its own metal", "525 to 575 °C": "growth, off the film's composition; a dose converts or removes nearly all of the main solid within reach, so the amounts may depend on that assumed depth; the co-reactant by itself, from the clean face, goes on depositing its own metal", "600 to 650 °C": "the cycles deposit an excess of the co-reactant's metal, off the film's composition; a dose converts or removes nearly all of the main solid within reach, so the amounts may depend on that assumed depth; the co-reactant by itself, from the clean face, goes on depositing its own metal"}, "°C": [100, 150, 200, 250, 300, 350, 400], "Co in a cycle": [0.18, 0.24, 0.39, 5.6, 6.1, 6.0], "Al in a cycle": [0, 0.08, 0.34, 1.9, 5.6, 6.4, 6.6], "Co from the precursor alone, with no sink for its carbon": [0.0088, 0, 0, 0, 0, 0, 0], "Co from the precursor alone, if its residues can form solids, and its carbon graphite, with no barrier": [0.018, 0.79, 20, 140, 400, 840, 1600], "atoms from Al(N(CH3)2)3 alone, in one dose after a long exposure of the clean face": [0, 0, 0, 0, 0.021, 0.046, 0.5], "where_the_layer_swings_from_cycle_to_cycle_so_that_the_last_ones'_mean_is_given": "250 to 275 °C", "C left in broken ligands by its first dose": [12, 7.8, 8.7, 8.9, 8.9, 8.9, 8.9], "at_75_°C_where_the_cycles_give_no_growth": {"most_limiting_step": "CH3C(N)NC* → CH3CN* + CN*, in the dose and purge of H2. Its barrier on the bare face is 0.78 eV. Made ten times faster both ways, it raises the growth a few cycles later from 0.0062 to 0.025, the most of 20 tried that pile up no residue. Over the last 20 of 200 more cycles the mean growth is 0.031 with that haste, and 0.0053 without."}}, "RPBE": {"outcomes": {"50 to 350 °C": "no growth of CoAl, with solid AlN favoured", "375 to 625 °C": "no growth of CoAl", "650 °C": "no growth of CoAl; the co-reactant by itself, from the clean face, goes on depositing its own metal"}, "°C": [100, 150, 200, 250, 300, 350, 400], "Co in a cycle": [0.033, 0.049, 0.014, 0, 0, 0, 0], "Al in a cycle": [0, 0, 0, 0, 0, 0, 0.15], "Co from the precursor alone, with no sink for its carbon": [0, 0, 0, 0, 0, 0, 0], "Co from the precursor alone, if its residues can form solids, and its carbon graphite, with no barrier": [0.0059, 0.0061, 0, 0, 0, 0, 0], "still_changing_in_the_last_cycle": "375 to 450 °C", "C left in broken ligands by its first dose": [1.9, 0.23, 0.06, 0.021, 0.009, 0, 0], "at_400_°C_where_the_cycles_give_no_growth": {"left_on_each_nm2": {"Al*": 13, "Al(N(CH3)2)*": 0.44, "Al(Me-amd)*": 0.077}, "most_limiting_step": "The face is still slowly filling with C and N, of which the doses remove less than they bring."}}, "rev-vdW-DF2, if every adsorbate crowds every other": {"50 to 100 °C": "no growth of CoAl, with solid AlN favoured", "125 to 225 °C": "self-limited growth, off the film's composition, with solid AlN favoured", "250 to 650 °C": "self-limited growth, off the film's composition"}}, "one_simulated_cycle": {"about": "Cycle 14 of rev-vdW-DF2's simulation at 375 °C, on each nm². Only the largest amounts are given.", "doses": [{"dose": "Co(Me-amd)2", "gases_given_off_less_taken_up": {"H2(g)": 22, "HCN(g)": 9.9, "CH3CN(g)": 9.1, "Co(Me-amd)2(g)": -6.1, "C2H2(g)": 0.018, "C2H4(g)": 0.0092}, "left_after_its_purge": {"Al*": 6.6, "C2*": 4.4, "Al(Me-amd)*": 3.1, "N*": 0.15}, "change_in_solids": {"CoAl(s)": 7.8, "Co2Al5(s)": -0.82, "Co2Al9(s)": -0.029}}, {"dose": "Al(N(CH3)2)3", "gases_given_off_less_taken_up": {"CH3NCH2(g)": 23, "H2(g)": 19, "Al(N(CH3)2)3(g)": -8.8, "HCN(g)": 3.9, "C2H2(g)": 1.9, "CH3CN(g)": 0.05}, "left_after_its_purge": {"Al*": 13, "C2*": 4.4, "Al(Me-amd)*": 3.1, "Al(N(CH3)2)*": 0.085, "N*": 0.075}, "change_in_solids": {"CoAl(s)": -1.3, "Co2Al5(s)": 0.62, "Co2Al9(s)": 0.046}}, {"dose": "H2", "gases_given_off_less_taken_up": {"H2(g)": -9.4, "CH4(g)": 5.2, "C2H4(g)": 3.8, "CH3CN(g)": 2.7, "HCN(g)": 2.6, "NH3(g)": 0.055, "AlH2(Me-amd)(g)": 0.033}, "left_after_its_purge": {"Al*": 13, "CN*": 0.5, "N*": 0.4}, "change_in_solids": {"CoAl(s)": -2.0, "Co2Al5(s)": 1.0}}]}, "simulated_window_up_to_400_°C": {"rev-vdW-DF2": "375 °C", "r²SCAN+rVV10": "none", "optB88-vdW": "375 to 400 °C", "RPBE": "none", "agreement": "The functionals disagree on whether there is one.", "rev-vdW-DF2, if every adsorbate crowds every other": "none", "what the precursor's own deposition leaves of each window if its carbon can also become graphite with no barrier": {"rev-vdW-DF2": "none", "optB88-vdW": "none"}, "caveat": "Within rev-vdW-DF2's window, a long dose of the precursor by itself favours solid C. It might go on decomposing on that solid, which the model can't show, so a real window may end far lower.", "solids_within_a_cycle": "At 375 °C rev-vdW-DF2 favours solid C after Co(Me-amd)2, by 1.07 eV an atom; and AlN after Al(N(CH3)2)3, by 1.19 eV an atom. The model keeps such atoms on top, for another dose to remove, so a real film may be less pure, or that solid.", "self-limited growth, without the window's other conditions": {"rev-vdW-DF2": "125 to 375 °C", "r²SCAN+rVV10": "175 to 400 °C", "optB88-vdW": "100 to 400 °C", "RPBE": "none"}}}